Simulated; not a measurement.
{"formula": "Pb2V2O5(SeO3)2", "space_group": "P-1", "property": "each d shell's own U and V, and the gap and moments with them", "method": {"name": "linear response for U and V in r²SCAN, starting from the crystal as relaxed in r²SCAN", "program": "dft", "settings": {"element": "V"}, "run_in": "r²SCAN+U+V", "as_run": ["The DFT code calculated U and V by linear response in r²SCAN, without spin and with no atom moved, and repeated that until they were self-consistent."], "by_quantity": ["band gap: r²SCAN with its own U and V"], "in_general": "U, the repulsion within a d shell, and V, that with the ligands' p shells, come from their occupations' response to shifted levels, self-consistently in r²SCAN, on the ground state's structure and magnetic order. A U belongs to its functional and orbitals, here the 2+ ions'. Gaps missed measured ones by 0.4 eV on average in chlorides, bromides and chalcogenides, and 1 in oxides. MnF₂'s is over 3 eV too narrow. The DFT code calculates the states, their responses and each U and V. Our own scripts take means, gaps and orbitals' shares from its outputs, and the middle of any V that it gives only as a range.", "caveats": ["U and V are calculated, but the orbitals on which they act were chosen here partly for giving gaps nearer to some measured ones, perhaps including this crystal's."]}, "notes": ["The DFT code calculated U and V by linear response in r²SCAN, without spin and with no atom moved, and repeated that until they were self-consistent."], "values": {"mean_U_by_linear_response_in_r²SCAN_in_eV": 6.77, "mean_V_to_the_ligands_by_linear_response_in_r²SCAN_in_eV": 1.21, "band_gap_by_r²SCAN+U+V_in_eV": 3.66, "band_gap_by_r²SCAN+U_with_its_own_U_and_no_V_in_eV": 3.11, "largest_moment_of_an_atom_by_r²SCAN+U+V_in_μB": 0}, "structure": {"cell": {"a": 6.864, "b": 7.191, "c": 9.865, "alpha": 96.62, "beta": 93.55, "gamma": 95.54}, "sites": [["Pb", "2i", 0.1308, 0.4494, 0.2516], ["Pb", "2i", 0.1761, 0.1435, 0.8937], ["V", "2i", 0.333, 0.9433, 0.2474], ["V", "2i", 0.3403, 0.8387, 0.5507], ["Se", "2i", 0.3347, 0.661, 0.9525], ["Se", "2i", 0.3407, 0.4032, 0.5993], ["O", "2i", 0.119, 0.75, 0.9224], ["O", "2i", 0.1204, 0.7327, 0.532], ["O", "2i", 0.1345, 0.7827, 0.2253], ["O", "2i", 0.23, 0.3945, 0.7458], ["O", "2i", 0.2575, 0.1216, 0.1764], ["O", "2i", 0.2659, 0.471, 0.0364], ["O", "2i", 0.3328, 0.0226, 0.4328], ["O", "2i", 0.3666, 0.9745, 0.7078], ["O", "2i", 0.4472, 0.7008, 0.3709], ["O", "2i", 0.4512, 0.819, 0.0893], ["O", "2i", 0.4609, 0.6306, 0.6261]], "relaxed_in": "r²SCAN", "starting_structure": "a measured one from the Crystallography Open Database"}, "notes_on_the_results": {"notes": ["U: V1 6.86 and V2 6.67 eV. V: V–O 1.35 eV at 1.61 Å and 0.77 eV at 2.40 Å, with 0.75 to 1.53 eV at lengths between.", "Raising the d levels of one V atom drives electrons out of its shell at 0.457 per eV with the potential held, and at 0.118 once the other electrons have responded, on average over the V atoms. U is roughly the difference of those two rates' reciprocals.", "Occupations of the natural d orbitals, out of 1: V1, 2.96 electrons, 0.38, 0.35, 0.27, 0.25, 0.23 of each spin; V2, 2.97 electrons, 0.39, 0.35, 0.27 × 2, 0.22 of each spin.", "Band gap: U and V give 3.66 eV, the same U alone gives 3.11 eV, and plain r²SCAN gives 2.65 eV.", "Within 0.3 eV of the k-mesh's band edges, the valence band is 74% O p, 6% Se p and 19% other orbitals, and the conduction band 66% V d, 16% O p and 6% Se p. Here d is counted on the 2+ ions' orbitals, and the other orbitals are all the rest, such as s bands and the other cations' empty shells."]}, "run_times": {"this_calculation": ["r²SCAN+U+V self-consistent Hubbard parameters by DFPT with ground states and bands (34 atoms, 4 k-points, 4-point q-mesh): 11 min on 60 vCPUs (AMD EPYC)."]}}